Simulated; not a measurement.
{"material": "P6₃/mmc Ru(10-10) on P4/mmm BaNb₇O₉(001)", "family": "joints between two conductors", "design": {"substrate": "BaNb7O9", "film": "Ru", "fit": 1}, "method": "One abrupt interface between two stoichiometric slabs in vacuum, at 0 K, with the film strained to the substrate. Indices are on the axes of each space group's standard setting. Each crystal was relaxed beforehand in r²SCAN+rVV10 in VASP. The learned potential PET-MAD ranked its faces and endings, and with D3 chose the arrangement, and but for magnetic metals and some other magnets set the film's thinning and inner displacements and each slab's far face, which DFT holds as they are. r²SCAN+rVV10 in our DFT code (PAW, 480 eV, dipole correction) relaxed up to 6 Å on each side of the interface, and the same atoms of each slab alone, for up to three pairs of endings. The values are those of the pair with the highest work of separation less the cost of its two cuts, which is the potential's less what the bare slabs gain in DFT.", "check_against_measurements": {"summary": "The works were compared with published values for 30 pairs. The 6 pairs of solid elements, whose values rest on estimated surface energies, were 0.27 J/m² off (root mean square), but the 24 of a metal on a carbide, nitride or boride, mostly measured as liquid drops and then raised by 28% (the median by which the solid metals' calculated surface energies exceed their liquids' measured surface tensions), were 1.3 J/m² too high on average, and their differences hardly beat predicting none (1.15 against 1.26 J/m²). The work functions of 41 faces, nearly all of elements, were 0.31 eV off, and 0.11 eV too low on average. Works between other compounds, and the distance, are unchecked. About a fifth of the library was added after this comparison: most of its magnets, ordered alloys and semimetals, every crystal of over 24 atoms, and those with Pr, Nd or a noble gas.", "properties": {"work of separation": {"bar": "missed, with an error in a change of 1.18 J/m², against a bar of 0.45 and 1.44 for predicting no change", "least_change_taken_as_resolved": "1.45 J/m²"}, "contact potential": {"bar": "missed, with an error in a change of 0.41 eV, against a bar of 0.30 and 0.82 for predicting no change", "least_change_taken_as_resolved": "0.45 eV"}}}, "warnings": ["Nothing tests how far the two crystals would react in time, or whether this interface could be grown. Other faces, endings or oxygen contents can give very different values."], "substrate": {"formula": "BaNb7O9", "space_group": "P4/mmm", "lattice_lengths_A": [4.191, 4.191, 12.408], "face": "(001)", "cells_in_the_ending": 1, "outer_planes_before_relaxing": "NbO₂, Nb₂O at 2.1 Å", "on_the_relaxed_bare_face": "each element's outermost atom lies at a depth of 0.0 Å for O, 0.1 Å for Nb and 10.3 Å for Ba", "bare_work_function_eV": 3.02}, "film": {"formula": "Ru", "space_group": "P6_3/mmc", "lattice_lengths_A": [2.699, 2.699, 4.267], "face": "(10-10)", "cells_in_the_ending": 1, "outer_planes_before_relaxing": "Ru, Ru at 0.8 Å, Ru at 2.3 Å", "note": "The lattice lengths are the unstrained crystal's, and the bare levels the strained film's.", "bare_work_function_eV": 4.77}, "fit": "3 cells of Ru(10-10) on 2 of BaNb₇O₉(001), with [0001] along [100], in 35.1 Å² and 64 atoms; the film is strained by +3.5% and −1.8% in the plane and −0.4% along its normal", "values": {"work_of_separation_J_per_m2": 2.5, "shortest_distance_across_A": 2.2, "contact_potential_eV": 1.75}, "standard_errors": {}, "definitions": {"work_of_separation_J_per_m2": "The energy to part the interface into two relaxed slabs, with the film still strained.", "shortest_distance_across_A": "The shortest distance between an atom of the substrate and one of the film.", "contact_potential_eV": "The film's work function less the substrate's, on the bare faces that join."}, "search": ["the learned potential PET-MAD, with D3's dispersion, relaxed 32 placings of 2 pairs of endings, and has a work of separation of 2.28 J/m² for this one", "BaNb₇O₉ ends, before relaxing and in one cell of its face, in NbO₂, Nb₂O at 2.1 Å", "Ru ends, before relaxing and in one cell of its face, in Ru, Ru at 0.8 Å, Ru at 2.3 Å"], "other_endings": ["in the same DFT with BaNb₇O₉ ending in BaO, NbO₂ at 2.0 Å, which ranks 0.69 J/m² behind: contact potential +3.57 eV and work of separation 1.82 J/m², with a bare work function of 1.21 eV for BaNb₇O₉ and Ru–O nearest across (its joined cell's furthest atom, of Ru, moved 0.23 Å)"], "bonding": "shortest distance across 2.20 Å (Ru–O, the film's atom first); contacts within 1.17 times their covalent radii and 0.7 Å of both atoms' shortest: Ru–O 5.7 per nm² at 2.20 Å, Ru–Nb 22.8 per nm² at 2.63–3.22 Å", "structure": {"cell_A": [[4.191, 0.0, 0.0], [0.0, 8.382, 0.0], [0.0, 0.0, 35.84]], "symbols": "Ba O O O Nb Nb Nb O Nb O O O Nb Nb Nb O O Ba O O O Nb Nb Nb O Nb O O O Nb Nb Nb O O Ru Ru Ru Ru Ru Ru Ru Ru Ru Ru Ru Ru Ru Ru Ru Ru Ru Ru Ru Ru Ru Ru Ru Ru Ru Ru Ru Ru Ru Ru", "substrate_atoms": 34, "positions_from_the_learned_potential_A": [[0.0, 0.0, 6.85], [2.09, 2.1, 6.74], [4.19, 2.1, 8.68], [2.09, 0.0, 8.68], [2.1, 2.1, 8.79], [4.19, 2.09, 10.78], [2.1, 8.38, 10.78], [0.0, 8.38, 10.87], [2.1, 2.09, 13.01], [0.0, 2.08, 12.92], [2.09, 0.0, 12.9], [0.0, 0.01, 15.06], [0.01, 2.11, 15.05], [2.1, 8.38, 15.07], [2.1, 2.14, 17.48], [0.0, 2.2, 17.11], [2.1, 0.01, 17.03], [0.0, 4.19, 6.85], [2.09, 6.29, 6.74], [4.19, 6.29, 8.68], [2.09, 4.19, 8.68], [2.1, 6.29, 8.79], [4.19, 6.28, 10.78], [2.1, 4.19, 10.78], [0.0, 4.19, 10.87], [2.1, 6.29, 13.01], [0.0, 6.3, 12.92], [2.09, 4.19, 12.88], [0.0, 4.2, 14.97], [0.01, 6.28, 15.06], [2.1, 4.19, 15.02], [2.1, 6.27, 17.49], [0.0, 6.19, 17.12], [2.1, 4.2, 16.98], [2.1, 6.98, 29.1], [0.01, 5.58, 28.45], [2.11, 5.58, 26.92], [0.01, 4.18, 26.16], [2.11, 6.98, 24.57], [0.01, 5.57, 23.84], [2.11, 5.55, 22.25], [0.01, 4.18, 21.43], [2.1, 7.0, 20.03], [0.01, 5.62, 19.22], [2.1, 1.39, 29.1], [0.01, 8.37, 28.45], [2.11, 8.37, 26.92], [0.01, 6.98, 26.16], [2.11, 1.39, 24.57], [0.01, 8.38, 23.85], [2.11, 8.38, 22.31], [0.01, 6.96, 21.52], [2.1, 1.37, 20.02], [0.01, 8.37, 19.31], [2.1, 4.18, 29.1], [0.01, 2.78, 28.45], [2.11, 2.79, 26.92], [0.01, 1.39, 26.16], [2.11, 4.18, 24.57], [0.01, 2.79, 23.84], [2.11, 2.81, 22.25], [0.01, 1.41, 21.52], [2.1, 4.18, 19.92], [0.01, 2.74, 19.22]], "relaxed_positions_A": [[0.0, 0.0, 6.85], [2.09, 2.1, 6.74], [4.19, 2.1, 8.68], [2.09, 0.0, 8.68], [2.1, 2.1, 8.79], [4.19, 2.09, 10.78], [2.1, 8.38, 10.78], [0.0, 8.38, 10.87], [2.1, 2.09, 13.02], [0.0, 2.09, 12.92], [2.1, -0.0, 12.9], [0.0, 0.0, 15.08], [0.0, 2.1, 15.06], [2.1, 8.38, 15.07], [2.1, 2.12, 17.48], [0.0, 2.2, 17.1], [2.1, 0.0, 17.05], [0.0, 4.19, 6.85], [2.09, 6.29, 6.74], [4.19, 6.29, 8.68], [2.09, 4.19, 8.68], [2.1, 6.29, 8.79], [4.19, 6.28, 10.78], [2.1, 4.19, 10.78], [0.0, 4.19, 10.87], [2.1, 6.29, 13.02], [0.0, 6.29, 12.92], [2.09, 4.19, 12.88], [0.0, 4.19, 15.01], [0.0, 6.28, 15.06], [2.1, 4.19, 15.02], [2.1, 6.27, 17.48], [0.0, 6.19, 17.1], [2.1, 4.19, 16.97], [2.1, 6.97, 29.09], [0.01, 5.57, 28.44], [2.1, 5.58, 26.91], [0.01, 4.18, 26.15], [2.1, 6.97, 24.57], [0.01, 5.58, 23.83], [2.1, 5.56, 22.24], [0.01, 4.18, 21.44], [2.1, 7.01, 20.01], [0.01, 5.6, 19.23], [2.1, 1.38, 29.09], [0.01, 8.37, 28.44], [2.1, 8.37, 26.91], [0.01, 6.97, 26.15], [2.1, 1.39, 24.57], [0.01, 8.37, 23.85], [2.1, 8.37, 22.28], [0.01, 6.96, 21.49], [2.1, 1.36, 20.01], [0.01, 8.37, 19.26], [2.1, 4.18, 29.09], [0.01, 2.78, 28.44], [2.1, 2.78, 26.91], [0.01, 1.39, 26.15], [2.1, 4.18, 24.57], [0.01, 2.78, 23.83], [2.1, 2.8, 22.24], [0.01, 1.4, 21.49], [2.1, 4.18, 19.93], [0.01, 2.76, 19.23]], "largest_force_eV_per_A": 0.043}, "run_times": ["structure search with the learned potential PET-MAD and D3 (64 atoms): 98 s on 16 vCPUs (Intel Xeon).", "r²SCAN+rVV10 relaxation of a slab in our DFT code, 5 runs (30 to 64 atoms): 26 to 105 s each on 16 vCPUs (AMD EPYC).", "r²SCAN+rVV10 single point of a slab in our DFT code, 5 runs (30 to 64 atoms): 17 to 110 s each on 16 vCPUs (AMD EPYC, Intel Xeon)."]}